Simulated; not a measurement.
{"formula": "La2AuAlSe5", "space_group": "Cmc2_1", "property": "effective masses", "method": {"name": "r²SCAN+rVV10 without spin–orbit coupling or phonons, as the bare bands' conductivity masses, averaged over each edge's carriers at 300 K", "program": "The DFT code and BoltzTraP2 26.3.1", "known_error": "In our tests against HSE06 with spin–orbit coupling, r²SCAN's mean masses were 8% off for the electrons of 12 semiconductors and 13% off for the holes of nine, which were mostly too light."}, "notes": ["A carrier's mass is the harmonic mean over directions.", "The distance to the next band is the least at one k-point, among the states within 0.1 eV of the edge.", "Spin–orbit coupling on its heavy atoms can change the masses markedly.", "Coordinates of k are in the reciprocal axes of the conventional cell.", "The remaining notes are on the crystal's structure and ground state.", "The gap in r²SCAN+rVV10 is typically 20 to 30% too narrow, by our tests."], "structure": {"cell": {"a": 4.195, "b": 18.317, "c": 11.651}, "sites": [["La", "4a", 0, 0.1166, 0], ["La", "4a", 0, 0.1137, 0.3838], ["Au", "4a", 0, 0.2492, 0.5919], ["Al", "4a", 0, 0.4095, 0.2142], ["Se", "4a", 0, 0.0371, 0.6354], ["Se", "4a", 0, 0.307, 0.3454], ["Se", "4a", 0, 0.3215, 0.0412], ["Se", "4a", 0, 0.3683, 0.6924], ["Se", "4a", 0, 0.4897, 0.3945]], "relaxed_in": "r²SCAN+rVV10", "starting_structure": "a calculated one from the Alexandria database"}, "values": {"electron_mass_mₑ": 1.0, "electron_masses_by_direction_mₑ": {"along a": 0.57, "along c": 0.91, "along b": 21}, "electron_density_of_states_mass_mₑ": 1.6, "effective_density_of_conduction_states_at_300_K_per_cm3": 4.9e+19, "conduction_bottom_at": "Γ", "distance_to_the_next_conduction_band_eV": 0.17, "hole_mass_mₑ": 0.85, "hole_masses_by_direction_mₑ": {"along b": 0.52, "along a": 0.81, "along c": 2.6}, "hole_density_of_states_mass_mₑ": 1.6, "effective_density_of_valence_states_at_300_K_per_cm3": 4.9e+19, "valence_top_at": "near k = (0.11, 0, 0.01)", "distance_to_the_next_valence_band_eV": 0.0}, "ground_state": {"method": "r²SCAN+rVV10", "program": "dft", "energy_above_hull_meV_per_atom": 80, "magnetic_order": "none"}, "run_times": {"this_property": ["r²SCAN+rVV10 single point with band energies, 6 runs (18 atoms, 24 k-points): from 23 s (bands at 28 k-points) to 92 s (bands at 320 k-points) on 16 vCPUs (AMD EPYC), summing to 5.9 min.", "r²SCAN+rVV10 single point with band energies (18 atoms, 24 k-points, bands at 1 k-point): 21 s on 4 vCPUs (AMD EPYC).", "BoltzTraP2, band interpolation and Boltzmann transport (18 atoms, 7 bands, 437 irreducible k-points): 12 s on 4 vCPUs (AMD EPYC).", "Together these used 97 vCPU-minutes."]}}